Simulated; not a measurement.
{"formula": "ScNiAl4", "space_group": "Cmcm", "property": "relaxed structure and formation energy", "method": {"name": "r²SCAN", "program": "dft", "known_error": "On alloys and other crystals with few anions or none in our tests, it missed measured formation enthalpies by 0.05 eV per atom and volumes by 1.5% on average. Its competing phases and elements may have used any of our builds. Put on one zero, their energies agreed within 0.13 meV per atom in nine of ten, but about one magnetic run in fifty ended in another state."}, "notes": ["A learned potential took the relaxation's first steps, and DFT finished it. No distortion of lower symmetry was looked for, except any that an order of spins or orbitals brings, so the crystal may be unstable against one.", "The hull is built from a list of measured and predicted phases of these elements, in the same method. Most of those were relaxed by a learned potential and then loosely by DFT, which in a few left the potential's cell as it was.", "In our tests the cohesive energies of 22 transition metals missed by 0.4 eV per atom on average, and a compound carries its elements' errors in proportion.", "The states at the Fermi level are averaged over about 0.1 eV.", "A label such as Al1 counts that element's sites, in the structure's order.", "The formation energy is relative to hcp Sc (ferromagnetic in r²SCAN, unlike the real metal; the moments lower that metal by about 40 meV per Sc atom), ferromagnetic fcc Ni and fcc Al.", "Our list of phases has no other structure of this formula, so none was compared."], "structure": {"cell": {"a": 3.955, "b": 14.855, "c": 6.54}, "sites": [["Sc", "4c", 0, 0.378, 0.25], ["Ni", "4c", 0, 0.728, 0.25], ["Al", "4a", 0, 0, 0], ["Al", "4c", 0, 0.5728, 0.25], ["Al", "8f", 0, 0.1862, 0.0514]], "relaxed_in": "r²SCAN", "before_relaxation": {"source": "a calculated one from the Alexandria database", "space_group": "Cmcm", "cell": {"a": 3.985, "b": 14.942, "c": 6.584}, "sites": [["Sc", "4c", 0, 0.378, 0.25], ["Ni", "4c", 0, 0.7273, 0.25], ["Al", "4a", 0, 0, 0], ["Al", "4c", 0, 0.5714, 0.25], ["Al", "8f", 0, 0.186, 0.051]]}}, "values": {"formation_energy_eV_per_atom": -0.529, "energy_above_hull_meV_per_atom": 32, "cohesive_energy_eV_per_atom": 4.37, "band_gap_eV": 0.0, "states_at_fermi_level_per_eV_per_atom": 0.32, "unenhanced_sommerfeld_coefficient_mJ_per_K2_per_mol_of_atoms": 0.76, "density_g_per_cm3": 3.66, "volume_Å3_per_atom": 16.01, "magnetic_order": "none", "dimensions_of_bonding": 3, "is_polar": false, "nearest_neighbours_Å": {"Ni–Al": 2.31, "Al–Al": 2.6, "Sc–Al": 2.89}, "neighbours": {"Sc": "13 Al at 2.89 to 3.35 Å and 2 Ni at 2.98 Å", "Ni": "7 Al (1 at 2.31, 2 at 2.35 and 4 at 2.45 Å) and 2 Sc at 2.98 Å", "Al1": "8 Al (4 at 2.78, 2 at 2.79 and 2 at 3.27 Å) and 4 Sc at 3.14 Å [distorted cuboctahedron]", "Al2": "1 Ni at 2.31 Å, 8 Al (4 at 2.78 and 4 at 2.90 Å) and 3 Sc (1 at 2.89 and 2 at 3.35 Å) [distorted cuboctahedron]", "Al3": "3 Ni (1 at 2.35 and 2 at 2.45 Å), 6 Al at 2.60 to 2.90 Å and 3 Sc (2 at 2.95 and 1 at 3.13 Å)"}, "shortest_distances_of_other_pairs_Å": {"Ni–Ni": 3.88, "Sc–Sc": 3.96}, "lowest_mixture_of_other_formulas": [{"formula": "ScAl3", "space_group": "Pm-3m", "share_of_atoms": 0.533, "formation_energy_eV_per_atom": -0.481, "structure_is_from": "the Materials Project"}, {"formula": "Ni2Al3", "space_group": "P-3m1", "share_of_atoms": 0.333, "formation_energy_eV_per_atom": -0.64, "structure_is_from": "the Materials Project"}, {"formula": "ScNiAl2", "space_group": "Cmcm", "share_of_atoms": 0.133, "formation_energy_eV_per_atom": -0.686, "structure_is_from": "the Materials Project"}], "energy_above_that_mixture_meV_per_atom": 32}, "notes_on_the_results": {"notes": ["The relaxed crystal is itself among the listed phases, one built by analogy with a form of LuNiAl₄.", "No lower state came from starting with parallel or opposed spins."]}, "run_times": {"relaxation_and_ground_state": ["The learned potential PET-OMat, first guess at the structure, which DFT may not use (12 atoms): 10 s on 4 vCPUs (AMD EPYC).", "r²SCAN single point, 8 runs (12 atoms): from 7 s (192 k-points, light settings) to 24 s (162 k-points, spin-polarised, light settings) on 4 vCPUs (AMD EPYC), summing to 1.9 min.", "r²SCAN single point, 5 runs: from 9 s (12 atoms, 480 k-points) to 18 s (24 atoms, 96 k-points, spin-polarised, light settings) on 16 vCPUs (AMD EPYC), summing to 72 s.", "r²SCAN relaxation (12 atoms, 240 k-points, 5 steps): 11 s on 16 vCPUs (AMD EPYC).", "r²SCAN single point with band energies (12 atoms, 240 k-points, bands at 217 k-points): 9 s on 16 vCPUs (AMD EPYC).", "Together these used 33 vCPU-minutes."]}}